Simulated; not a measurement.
{"formula": "TlTaS3", "space_group": "Pnma", "property": "point defect", "of": {"defect": "Tl vacancy"}, "method": {"name": "HSE06 supercell at one k-point, with the atoms held where r²SCAN left them after a search in PBEsol, and corrected for its size", "program": "VASP 6.6.1, with our DFT code for the band gap and the permittivities, and pydefect 0.10.1 for the correction"}, "notes": ["Charges from +1 to −1 were calculated, in a supercell of 60 atoms whose images lie 10.0 Å apart. There, at one mean-value k-point, away from Γ, VASP relaxed seven defect structures with PBEsol, and then, with r²SCAN, the best at each charge that the defect held. A relaxation stops, often at its first step in the second functional, once it is predicted to gain under 4 meV more in the first or 8 meV in the second, and that gain is counted. One that runs out of steps may have up to 50 meV left. The size correction (after Kumagai and Oba) uses a static permittivity of 20 to over 200 by axis.", "A shallow level's depth isn't the hybrid's own, since the model takes its mass and permittivity from the study in r²SCAN."], "caution": "Some of these results are doubtful; see the notes after them.", "values": {"host_band_gap_eV": 1.09, "stable_charges": [0, -1], "further_charges_may_be_stable": true, "transition_levels": [{"charges": "0/-1", "above_valence_band_eV": 0.0, "below_conduction_band_eV": 1.09, "kind": "shallow acceptor"}]}, "structure": {"cell": {"a": 9.34, "b": 3.519, "c": 14.456}, "sites": [["Tl", "4c", 0.0253, 0.25, 0.1726], ["Ta", "4c", 0.3389, 0.25, 0.9305], ["S", "4c", 0.2461, 0.25, 0.7875], ["S", "4c", 0.3082, 0.25, 0.5], ["S", "4c", 0.479, 0.25, 0.0982]], "relaxed_in": "r²SCAN", "starting_structure": "a measured one from the Crystallography Open Database"}, "ground_state": {"method": "r²SCAN", "program": "our DFT code", "energy_above_hull_meV_per_atom": 0, "magnetic_order": "none"}, "notes_on_the_results": {"notes": ["VASP then ran HSE06 on two of the defect's structures and on the perfect cell, with the atoms held. Those are the states that were stable in r²SCAN or might become so, and the hybrid hasn't tested any other charge. The valence-band top is the perfect cell's highest level, moved by r²SCAN's step from its k-point to the true top, and the gap of 1.1 eV is HSE06's by our DFT code. These values leave out spin–orbit coupling, which hardly changes the ground state's gap.", "As the Fermi level rises through the gap, the defect's charge goes from 0 to −1. (0/−1) is shallow: no deeper state of its hole was found, and a hydrogen-like model with a calculated band mass of 1.3 free-electron masses binds it by under 0.01 eV. No positive state was found to be stable in the gap.", "Counting from the valence-band top, the study from r²SCAN's energies, in the same gap, has (0/−1) shallow, under 0.01 eV from the valence-band top by a hydrogen-like model.", "At a charge of −1, its 8 nearest S (at first 3.14 to 3.43 Å away) move by under 0.05 Å on average, and its 2 nearest Tl (at first 3.52 Å away) move about 0.2 Å inwards.", "In HSE06 some of the charge is in a band at a charge of 0, so that state is left out.", "These further numbers aren't settled. A state at a charge of 0 isn't counted, since some of the charge is in a band. If it is counted, then by HSE06's own states, at 0 and −1, (0/−1) lies 0.07 eV inside the valence band. The energy of so spread a hole depends on the cell. At its one k-point, the perfect crystal's highest filled level lies 0.17 eV below the valence-band top, and the hole gains up to 0.09 eV by exchange with itself.", "The study in r²SCAN has these doubts, which the hybrid hasn't tested. With the Fermi level at the valence-band top, S on Tl's site and a distant vacancy of S together cost 2.5 eV less, so there this vacancy may turn into such a pair.", "The remaining notes are on the crystal's structure and ground state.", "Without spin–orbit coupling, a narrow gap in r²SCAN of a compound of Sb, Te, Hg or Tl can be too wide as well as too narrow."], "on_the_method": {"known_error": "This sort of defect wasn't checked systematically, but donors' levels deeper than 0.1 eV were 0.3 eV from measured ones on average, and anion vacancies' 0.5 eV."}}, "run_times": {"this_property": ["Our DFT code, r²SCAN single point (20 atoms, 20 k-points): 9 s on 4 vCPUs (AMD EPYC).", "Our DFT code, r²SCAN single point (20 atoms, 84 k-points): 19 s on 4 vCPUs (AMD EPYC).", "Our DFT code, HSE06 single point with band energies (20 atoms, 32 k-points, bands at 3 k-points): 2.1 min on 32 vCPUs (AMD EPYC).", "Our DFT code, HSE06 single point (20 atoms, 32 k-points): 93 s on 32 vCPUs (AMD EPYC).", "Our DFT code, r²SCAN single point with band energies (20 atoms, 48 k-points, bands at 4 k-points): 17 s on 4 vCPUs (AMD EPYC).", "Our DFT code, r²SCAN DFPT Γ-point phonons, permittivity and Born charges with their ground state (20 atoms, 84 k-points, 384-point k-mesh for the density and further k-points of its own for the field's response): 4.6 min on 16 vCPUs (AMD EPYC).", "Our DFT code, r²SCAN DFPT Γ-point phonons with their ground state (20 atoms, 330 k-points): 4.2 min on 16 vCPUs (AMD EPYC).", "pydefect, finite-size charge corrections, 11 runs: 2 to 3 s each on 4 vCPUs (AMD EPYC), summing to 32 s.", "Its runs, timed or not, include those on the perfect crystal, and the semilocal search for the defect's structures."]}}